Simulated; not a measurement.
{"formula": "TaB", "space_group": "Cmcm", "property": "a calculation that gave no result", "of": {"calculation": "a search for hops corrected by DFT", "settings": {"ion": "B", "by": "interstitial", "directions": 1}}, "method": {"name": "a search for hops corrected by DFT, for the crystal as relaxed in r²SCAN", "program": "UPET 0.3.1, and the DFT code"}, "structure": {"cell": {"a": 3.279, "b": 8.683, "c": 3.155}, "sites": [["Ta", "4c", 0, 0.1455, 0.25], ["B", "4c", 0, 0.44, 0.25]], "relaxed_in": "r²SCAN", "starting_structure": "a measured one from the Crystallography Open Database"}, "ground_state": {"method": "r²SCAN", "program": "dft", "energy_above_hull_meV_per_atom": 0, "magnetic_order": "none"}, "notes_on_the_results": {"notes": ["No barrier is given for interstitial B, since one candidate hop's saddle wasn't reached or wasn't sought, and the learned potential's rough energy halfway along it leaves open that this hop gives a lower path. The search ran in the learned potential PET-OMat, in a supercell of 48 atoms that repeats every 8.7 Å, with the crystal's lattice held. The interstitial is neutral, since the crystal is a metal. As the potential relaxes it in this supercell, without DFT, the interstitial can rest in several forms. Form A is at (0.00, 0.33, 0.25), with 1 B at 1.49 Å and 1 Ta at 1.91 Å. Form B, which is 0.06 eV higher, is at (0.00, 0.67, 0.25), with 3 B at 1.77 to 1.90 Å and 4 Ta at 1.99 to 2.23 Å. Form C, which is 0.36 eV higher, is at (0.00, 0.15, 0.75), with 2 B at 1.74 Å and 2 Ta at 1.95 Å. Form D, which is 1.14 eV higher, is at (0.00, 0.44, 0.02), with 2 B at 1.47 to 1.59 Å and 4 Ta at 2.12 to 2.40 Å. In r²SCAN, form A is the lowest, and form B is 0.04 eV higher and form D is 1.10 eV higher. Energies are counted from the interstitial's lowest form, and the potential's values, in the same supercell, are in brackets. Those, and the lengths of the hops, come from structures that the potential relaxed and DFT didn't. The interstitial's hops calculated in r²SCAN are one from form A to form D, of 0.97 Å along b, with its saddle at 1.24 eV (1.15); one from form A to form D, in which 2 atoms move together, by 1.32 and 0.97 Å, at 1.27 eV (1.17). The potential's own energies, on structures that it relaxed and DFT didn't, give 1.17 eV in this supercell. Taken as they stand, DFT's give a path along c at 1.27 eV. That figure fails a check, so it may be far off, and doesn't count as a value. Within one search, any second potential only recalculates the energies, with no atom moved, and its figures aren't given here."]}, "run_times": {"this_calculation": ["The learned potential PET-MAD, relaxations and nudged elastic bands for an interstitial's hops (49 atoms, at least 15 paths, minima and saddles relaxed again with 289 atoms): 88 min on 16 vCPUs (Intel Xeon).", "The learned potential PET-OMat, relaxations and nudged elastic bands for an interstitial's hops (49 atoms, at least 15 paths, minima and saddles relaxed again with 289 atoms): 86 min on 16 vCPUs (Intel Xeon).", "The learned potential PET-OMat, finite-difference Hessian to precondition DFT's steps, 5 runs (49 atoms): 27 to 33 s each on 4 vCPUs (AMD EPYC), summing to 2.4 min.", "r²SCAN single point, 25 runs (49 atoms, 5×5×5 k-mesh): 29 to 83 s each on 16 vCPUs, summing to 19 min.", "Together these used 52 vCPU-hours."]}}